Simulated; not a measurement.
{"formula": "Y2Ag5", "space_group": "Ibam", "property": "plasma frequency and Fermi velocity", "method": {"name": "r²SCAN", "program": "The DFT code and BoltzTraP2 26.3.1", "known_error": "In our tests on 28 metals, its plasma frequencies missed the measured ones by 13% in the median and were mostly too high, most of all in the magnets Fe and FeSn, at 1.7 and 2.6 times the measured."}, "notes": ["BoltzTraP2 interpolated the bands from 2189 irreducible k-points. The sums over the Fermi surface are at 300 K, without spin–orbit coupling. The plasma frequency is Drude's, unscreened. All electrons are taken to have one mean free path λ, which isn't calculated. Correlations that make electrons heavier are left out."], "values": {"plasma_frequency_eV": 3.54, "rms_fermi_velocity_1e5_m_per_s": 3.91, "resistivity_times_mean_free_path_1e-16_ohm_m2": 16.8, "lowest_plasma_frequency_eV": 3.28, "highest_plasma_frequency_eV": 3.85, "resistivity_times_mean_free_path_along_best_axis_1e-16_ohm_m2": 14.3, "resistivity_times_mean_free_path_along_worst_axis_1e-16_ohm_m2": 18.8}, "structure": {"cell": {"a": 7.537, "b": 12.94, "c": 6.06}, "sites": [["Y", "8j", 0.1831, 0.3978, 0], ["Ag", "4a", 0, 0, 0.25], ["Ag", "8g", 0, 0.2206, 0.25], ["Ag", "8j", 0.222, 0.6345, 0]], "relaxed_in": "r²SCAN", "starting_structure": "a calculated one from the Alexandria database"}, "ground_state": {"method": "r²SCAN", "program": "dft", "energy_above_hull_meV_per_atom": 50, "magnetic_order": "none"}, "notes_on_the_results": {"notes": ["The plasma frequency is 3.85 eV along b, 3.47 along c and 3.28 along a, with a root mean square of 3.54. On their own k-mesh, these sums have 0.66 states per eV and atom at the Fermi level.", "The resistivity times λ is 14.3 × 10⁻¹⁶ Ω m² along b, 18.1 along c and 18.8 along a, with a harmonic mean of 16.8."]}, "run_times": {"this_property": ["r²SCAN single point with band energies, 12 runs (14 atoms, 147 k-points): from 8 s (bands at 51 k-points) to 1.7 min (bands at 729 k-points) on 16 vCPUs, summing to 9.4 min.", "BoltzTraP2, band interpolation and Boltzmann transport, 5 runs (14 atoms): from 5 s (7 bands, 51 irreducible k-points) to 37 s (8 bands, 2,189 irreducible k-points) on 4 vCPUs (AMD EPYC), summing to 62 s.", "Together these used 2.6 vCPU-hours."]}}